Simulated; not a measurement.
{"formula": "Sr4GeSi3", "space_group": "Pmm2", "property": "electric field gradients and quadrupole couplings", "method": {"name": "r²SCAN", "program": "dft", "known_error": "In our tests on 74 crystals, 83 quadrupole couplings of various elements lay typically 10% from the measured ones, and within 25% four times in five, though small ones can be far off."}, "notes": ["The gradients are for atoms at rest. Vzz is the tensor's principal value of largest size. A coupling is the size of eQVzz/h, for the isotope's tabulated quadrupole moment Q (Stone, IAEA, INDC(NDS)-0833, 2021). A site's number counts its element's sites in the structure's order."], "caution": "Some of these results are doubtful; see the notes after them.", "values": {"sites": {"Sr1": {"Vzz_1e21_V_per_m2": -1.64, "asymmetry": 0.99, "isotope": "87Sr", "quadrupole_coupling_size_MHz": 12.1, "highest_NQR_line_MHz": 1.85}, "Sr2": {"Vzz_1e21_V_per_m2": -1.89, "asymmetry": 0.6, "isotope": "87Sr", "quadrupole_coupling_size_MHz": 13.9, "highest_NQR_line_MHz": 2.25}, "Sr3": {"Vzz_1e21_V_per_m2": -1.44, "asymmetry": 0.63, "isotope": "87Sr", "quadrupole_coupling_size_MHz": 10.6, "highest_NQR_line_MHz": 1.71}, "Sr4": {"Vzz_1e21_V_per_m2": -1.51, "asymmetry": 0.45, "isotope": "87Sr", "quadrupole_coupling_size_MHz": 11.2, "highest_NQR_line_MHz": 1.83}, "Ge": {"Vzz_1e21_V_per_m2": -10.5, "asymmetry": 0.73, "Vzz_axis": "along b", "isotope": "73Ge", "quadrupole_coupling_size_MHz": 49.7, "highest_NQR_line_MHz": 7.92}, "Si1": {"Vzz_1e21_V_per_m2": -3.64, "asymmetry": 0.94}, "Si2": {"Vzz_1e21_V_per_m2": -4.27, "asymmetry": 0.82}, "Si3": {"Vzz_1e21_V_per_m2": -3.63, "asymmetry": 0.91}}}, "structure": {"cell": {"a": 4.09, "b": 4.827, "c": 11.322}, "sites": [["Sr", "1a", 0, 0, 0], ["Sr", "1b", 0, 0.5, 0.4979], ["Sr", "1c", 0.5, 0, 0.2746], ["Sr", "1d", 0.5, 0.5, 0.7749], ["Ge", "1a", 0, 0, 0.7042], ["Si", "1b", 0, 0.5, 0.1999], ["Si", "1c", 0.5, 0, 0.5701], ["Si", "1d", 0.5, 0.5, 0.0731]], "relaxed_in": "r²SCAN", "starting_structure": "a guess, made by putting other elements into another crystal's structure, and relaxing or resizing it with learned potentials"}, "ground_state": {"method": "r²SCAN", "program": "dft", "energy_above_hull_meV_per_atom": 4, "magnetic_order": "none"}, "notes_on_the_results": {"notes": ["By Löwdin's projections, Ge's p orbital along the axis of Vzz holds 1.19 electrons, and the two across it 0.92 each on average. These counts move charge from anions to cations, so they compare only between sites with like neighbours, and to about 0.03 electron. In our tests such counts followed large changes of a gradient, but not always those of about 10%.", "At Sr1, Sr2, Sr3, Sr4, Si1, Si2 and Si3, a coarser mesh of k-points may change the gradient by up to a quarter, or by 0.04 × 10²¹ V/m² where it is small.", "Where the asymmetry is near 1, Vzz's sign and axis say little."]}, "run_times": {"this_property": ["r²SCAN single point with electric field gradients, 2 runs (8 atoms): 10 s (792 k-points) and 26 s (1,680 k-points) on 16 vCPUs (AMD EPYC).", "r²SCAN single point (8 atoms, 360 k-points): 51 s on 4 vCPUs (AMD EPYC).", "Together these used 13 vCPU-minutes."]}}